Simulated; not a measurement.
{"formula": "SrIn2", "space_group": "P6_3/mmc", "property": "phonon spectrum", "method": {"name": "harmonic phonons by finite displacements in r²SCAN", "program": "The DFT code for the forces and phonopy 4.13 for the interpolation, with our own scripts for the force constants and sums", "known_error": "In our tests on crystals that r²SCAN makes metals without moments, the entropy at 298 K was typically 2% from the measured one and at worst 13% too low (13 crystals), the highest optical frequency at Γ, without any longitudinal shift, typically 4% and at worst 14% (14), and the zone's boundary wasn't tested."}, "notes": ["The force constants are from frozen waves at 8 distinct wavevectors, on a superlattice that is at least 16 Å across.", "The electrons are smeared by 0.15 eV, which weakens any anomaly that comes from the Fermi surface.", "The sums over the modes are given whether or not the crystal survives to each temperature, and leave out anharmonicity, thermal expansion and the electrons' part.", "The k-points can move a metal's low modes far: in our tests a denser mesh raised one by half in one metal, and made a large imaginary one real in another.", "An instability that the Fermi surface causes between the calculated wavevectors could be missed, as could a weak one to a uniform strain.", "The Debye temperature is that of a Debye spectrum with the same mean frequency, and can lie far from the usual one, which rests on the sound waves.", "The dispersion's lines are in the reciprocal axes of the conventional cell, and run from Γ up to the wave that doubles the primitive cell. A point with * is interpolated, which is least sure for the lowest branches, and can make a real mode imaginary."], "caution": "The crystal's structure or ground state is in some doubt; see the notes after the results.", "structure": {"cell": {"a": 5.038, "c": 8.136}, "sites": [["Sr", "2b", 0, 0, 0.25], ["In", "4f", "1/3", "2/3", 0.0471]], "relaxed_in": "r²SCAN", "starting_structure": "a calculated one from the Materials Project"}, "values": {"has_imaginary_modes": false, "highest_frequency_cm-1": 158, "optical_frequencies_at_gamma_cm-1": [74, 74, 84, 96, 96, 97, 105, 106, 125, 125, 139, 146, 146, 151, 151], "frequencies_at_zone_boundary_cm-1": {"A": [48, 48, 48, 48, 57, 57, 100, 100, 113, 113, 113, 113, 123, 123, 149, 149, 149, 149], "M": [48, 57, 67, 67, 73, 77, 78, 79, 96, 110, 117, 121, 129, 136, 137, 141, 146, 156], "L": [58, 58, 61, 61, 69, 69, 90, 90, 103, 103, 114, 114, 136, 136, 140, 140, 150, 150]}, "dispersion_cm-1": {"(ζ, 0, 0)": {"ζ = 0": [0, 0, 0, 74, 74, 84, 96, 96, 97, 105, 106, 125, 125, 139, 146, 146, 151, 151], "ζ = 1/8*": [19, 23, 35, 74, 76, 76, 94, 95, 102, 102, 106, 125, 127, 136, 145, 145, 151, 152], "ζ = 1/4*": [35, 44, 57, 71, 75, 78, 88, 90, 92, 97, 114, 124, 129, 131, 142, 145, 148, 154], "ζ = 3/8*": [45, 53, 60, 72, 78, 78, 81, 84, 96, 96, 118, 122, 129, 131, 141, 144, 146, 155], "ζ = 1/2": [48, 57, 67, 67, 73, 77, 78, 79, 96, 110, 117, 121, 129, 136, 137, 141, 146, 156]}, "(ζ, ζ, 0)": {"ζ = 0": [0, 0, 0, 74, 74, 84, 96, 96, 97, 105, 106, 125, 125, 139, 146, 146, 151, 151], "ζ = 1/6": [42, 50, 58, 70, 74, 76, 86, 91, 98, 100, 106, 126, 126, 129, 140, 148, 149, 153], "ζ = 1/4*": [54, 60, 63, 67, 70, 72, 82, 95, 96, 103, 116, 117, 129, 130, 131, 146, 148, 155], "ζ = 1/3": [61, 61, 62, 72, 72, 75, 75, 83, 98, 113, 115, 115, 130, 130, 134, 142, 142, 158], "ζ = 1/2": [48, 57, 67, 67, 73, 77, 78, 79, 96, 110, 117, 121, 129, 136, 137, 141, 146, 156]}, "(0, 0, ζ)": {"ζ = 0": [0, 0, 0, 74, 74, 84, 96, 96, 97, 105, 106, 125, 125, 139, 146, 146, 151, 151], "ζ = 1/8*": [13, 13, 15, 72, 72, 82, 98, 98, 98, 103, 108, 124, 124, 137, 146, 146, 151, 151], "ζ = 1/4*": [25, 25, 30, 65, 65, 76, 99, 102, 103, 103, 112, 122, 122, 134, 147, 147, 151, 151], "ζ = 3/8*": [37, 37, 44, 57, 57, 68, 100, 101, 108, 108, 117, 118, 118, 129, 148, 148, 150, 150], "ζ = 1/2": [48, 48, 48, 48, 57, 57, 100, 100, 113, 113, 113, 113, 123, 123, 149, 149, 149, 149]}}, "density_of_states": {"bin_width_cm-1": 10, "percent_of_modes": [0, 0, 1, 1, 3, 9, 8, 11, 7, 10, 7, 6, 10, 8, 12, 6]}, "mean_frequency_cm-1": 101, "mean_frequency_by_element_cm-1": {"Sr": 106, "In": 99}, "debye_temperature_of_the_mean_frequency_K": 195, "widest_gap_cm-1": 0, "zero_point_energy_meV_per_atom": 18.9, "vibrational_free_energy_meV_per_atom": {"50 K": 18, "100 K": 11, "200 K": -18, "298 K": -59, "600 K": -229, "1000 K": -514}, "vibrational_entropy_J_per_K_mol_atoms": {"50 K": 7.4, "100 K": 19.5, "200 K": 35.1, "298 K": 44.7, "600 K": 61.9, "1000 K": 74.6}, "isochoric_heat_capacity_J_per_K_mol_atoms": {"50 K": 13.1, "100 K": 20.7, "200 K": 23.8, "298 K": 24.4, "600 K": 24.8, "1000 K": 24.9}, "isochoric_specific_heat_at_298_K_J_per_g_K": 0.231, "mean_on_site_force_constant_N_per_m": {"Sr": 64, "In": 75}, "rms_displacement_along_one_axis_at_298_K_Å": {"Sr": 0.108, "In": 0.104}, "rms_displacement_along_one_axis_at_0_K_Å": {"Sr": 0.045, "In": 0.042}, "rms_displacement_by_axis_at_298_K_Å": {"Sr": {"c": 0.103, "perpendicular to c": 0.11}, "In": {"c": 0.116, "perpendicular to c": 0.097}}}, "ground_state": {"method": "r²SCAN", "program": "dft", "energy_above_hull_meV_per_atom": 0, "magnetic_order": "none"}, "notes_on_the_results": {"notes": ["The zone's boundary is listed only where a wave doubles the cell. The softest mode there has 76% of its kinetic energy on In and 24% on Sr, and moves the atoms mostly perpendicular to c.", "The spectrum has no gap wider than 6 cm⁻¹.", "The remaining notes are on the crystal's structure and ground state.", "Learned potentials relaxed some other structures of this formula and put them higher, and DFT didn't calculate them, so one may still be lower."]}, "run_times": {"this_property": ["r²SCAN single point (6 atoms, 648 k-points): 18 s on 4 vCPUs (AMD EPYC).", "r²SCAN single point, 21 runs: from 20 s (6 atoms, 648 k-points) to 4.7 min (36 atoms, 108 k-points) on 16 vCPUs (AMD EPYC), summing to 32 min.", "phonopy, phonon spectrum and thermal properties from given force constants (6 atoms): 2 s on 4 vCPUs (AMD EPYC).", "phonopy, phonon density of states from given force constants (6 atoms): 2 s on 4 vCPUs (AMD EPYC).", "phonopy, phonon dispersion from given force constants (6 atoms): 1 s on 4 vCPUs (AMD EPYC).", "Together these used 8.6 vCPU-hours."]}}